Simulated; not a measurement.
{"formula": "AuSbO4", "space_group": "Cc", "property": "Mössbauer parameters", "of": {"nucleus": "121Sb"}, "method": {"name": "r²SCAN", "program": "dft", "known_error": "In our tests its isomer shifts missed 16 measured ones by 0.5 mm/s on average, and its quadrupole couplings missed 83 measured ones of various elements, three of them Sb's, by 10% in the median."}, "notes": ["The parameters are for atoms at rest. Velocities are for the γ ray of 37.13 keV. The coupling is eQVzz, for the ground level's tabulated quadrupole moment Q of −543 mb (Stone, IAEA, INDC(NDS)-0833, 2021).", "The isomer shift is against InSb, from the density at the nucleus by a straight line that is fitted to the measured shifts of 16 sites. In our tests that line put InSb itself at +0.47 mm/s, and not at zero. How well it ranks similar crystals hasn't been tested.", "Spin–orbit coupling is left out, which can move the gradients at and beside Au and Sb. In our tests it moved some heavy elements' by next to nothing, and Bi's in Bi₂Se₃ by over half.", "The remaining notes are on the crystal's structure and ground state.", "With spin–orbit coupling a gap in r²SCAN is usually too narrow, so it needn't be nearer the real one than the gap without."], "caution": "The crystal's structure or ground state is in some doubt; see the notes after the results.", "values": {"sites": {"Sb": {"isomer_shift_mm_per_s": 7.36, "quadrupole_coupling_mm_per_s": 7.7, "Vzz_1e21_V_per_m2": -17.6, "asymmetry": 0.76, "Vzz_axis": "towards a neighbouring O"}}}, "structure": {"cell": {"a": 6.79, "b": 8.841, "c": 5.526, "beta": 118.63}, "sites": [["Au", "4a", 0, 0.1133, 0], ["Sb", "4a", 0.022, 0.3668, 0.5155], ["O", "4a", 0.1416, 0.2375, 0.3344], ["O", "4a", 0.192, 0.2169, 0.8453], ["O", "4a", 0.3258, 0.4813, 0.6613], ["O", "4a", 0.4198, 0.0227, 0.2314]], "relaxed_in": "r²SCAN", "starting_structure": "a calculated one from the Alexandria database"}, "ground_state": {"method": "r²SCAN", "program": "dft", "energy_above_hull_meV_per_atom": 78, "magnetic_order": "none"}, "notes_on_the_results": {"notes": ["By Löwdin's projections, Sb's valence shell holds 1.02 s and 1.75 p electrons, of which the p orbital along the axis of Vzz holds 0.58 electrons, and the two across it 0.58 each on average. These counts move charge from anions to cations, so they compare only between sites with like neighbours, and to about 0.03 electron. In our tests an imbalance of under 0.2 electron followed the gradient poorly. In a few test crystals an s electron was worth about −19 mm/s of shift, and a p electron +1.", "The remaining notes are on the crystal's structure and ground state.", "Another structure of this formula, one from Alexandria in space group Cmmm, lies 35 meV per atom below the crystal.", "In our tests on compounds of Rh, Ir, Pd, Pt or Au with oxygen or a halogen, so narrow a gap in r²SCAN was typically 45 to 65% narrower than HSE06's, which may itself be too wide."]}, "run_times": {"this_property": ["r²SCAN single point with electric field gradients (12 atoms, 294 k-points): 39 s on 4 vCPUs (Intel Xeon).", "r²SCAN single point (12 atoms, 294 k-points): 54 s on 4 vCPUs (Intel Xeon).", "Together these used 6.2 vCPU-minutes."]}}